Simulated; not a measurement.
{"formula": "SbSe", "space_group": "C2/m", "property": "band gap", "method": {"name": "HSE06, without phonons or spin–orbit coupling, but for the values that name the coupling", "program": "dft", "known_error": "In our tests HSE06 closed several narrow gaps, of up to 0.3 eV, and an optical one of 0.75 eV. A zero can also be false where the real crystal has a lower symmetry."}, "notes": ["The calculation keeps the crystal's symmetry, so it could miss a gap that needs orbitals or charges to order, or atoms to pair."], "caution": "The crystal's structure or ground state is in some doubt; see the notes after the results.", "values": {"band_gap_eV": 0.0, "band_gap_with_spin_orbit_eV": 0.0}, "structure": {"cell": {"a": 14.221, "b": 3.942, "c": 4.248, "beta": 97.05}, "sites": [["Sb", "4i", 0.1016, 0, 0.1062], ["Se", "4i", 0.3615, 0, 0.2785]], "relaxed_in": "r²SCAN+rVV10", "starting_structure": "a calculated one from the Alexandria database"}, "ground_state": {"method": "r²SCAN+rVV10", "program": "dft", "energy_above_hull_meV_per_atom": 90, "band_gap_eV": 0.0, "band_gap_with_spin_orbit_eV": 0.0, "magnetic_order": "none"}, "notes_on_the_results": {"notes": ["The valence and conduction bands overlap, by at least 0.17 eV.", "When HSE06 is made self-consistent with spin–orbit coupling, any gap is still under 0.05 eV.", "The remaining notes are on the crystal's structure and ground state.", "Another structure of this formula, one built by analogy with a form of BiSe, in space group P-3m1, whose strongest bonds, judged by their lengths, form layers, lies 68 meV per atom below the crystal."]}, "run_times": {"this_property": ["HSE06 single point with band energies (4 atoms, 144 k-points, bands at 10 k-points): 17 s on 16 vCPUs (AMD EPYC).", "HSE06+SOC single point with band energies (4 atoms, 144 k-points, bands at 3 k-points): 85 s on 16 vCPUs (AMD EPYC).", "Together these used 27 vCPU-minutes."]}}